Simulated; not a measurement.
{"formula": "Ra2SrSe3", "space_group": "P-3m1", "property": "refractive index and optical absorption", "method": {"name": "r²SCAN+rVV10 by independent particles, moved to HSE06's gap, without excitons, local fields, phonons or spin–orbit coupling", "program": "dft", "known_error": "In our tests on 54 crystals with direct gaps over 1.2 eV, it missed the refractive index measured below the gap by 3% on average, while Abbe numbers were about a quarter too high, and absorption near the edge was often only half the measured."}, "notes": ["The onsets share the error of HSE06's gap. In our tests on 150 semiconductors to which it gave 1 to 4 eV, HSE06 missed the measured gap by 0.3 eV on average, and was up to about 1 eV too narrow in ionic ones.", "The remaining notes are on the crystal's structure and ground state.", "Nearly all the compounds of Ra from which the hull is built are copies of like elements' compounds, so a missing competing phase is likelier than usual.", "The gap in r²SCAN+rVV10 is typically 20 to 30% too narrow, by our tests.", "With spin–orbit coupling a gap in r²SCAN+rVV10 is usually too narrow, so it needn't be nearer the real one than the gap without."], "caution": "Some of these results are doubtful; see the notes after them.", "values": {"refractive_index_at_long_wavelengths": 2.17, "electronic_permittivity": 4.73, "refractive_index_at_589_nm": 2.29, "refractive_index_at_589_nm_by_polarisation": {"across c": 2.29, "along c": 2.3}, "birefringence_at_long_wavelengths": 0.009, "birefringence_at_589_nm": 0.015, "abbe_number": 13, "onset_of_direct_absorption_at_1_per_μm_eV": 3.22, "onset_above_band_gap_eV": 0.26, "onset_of_direct_absorption_at_10_per_μm_eV": 3.49, "direct_absorption_at_589_nm_per_μm": 0, "efficiency_of_an_ideal_solar_cell_0.5_μm_thick_by_direct_absorption_percent": 2.4}, "structure": {"cell": {"a": 4.67, "c": 11.512}, "sites": [["Ra", "2d", "1/3", "2/3", 0.3243], ["Sr", "1a", 0, 0, 0], ["Se", "1b", 0, 0, 0.5], ["Se", "2d", "1/3", "2/3", 0.8514]], "relaxed_in": "r²SCAN+rVV10", "starting_structure": "a guess, made by putting other elements into another crystal's structure, with its cell estimated from like compounds, by learned potentials and a fit to DFT's volumes"}, "ground_state": {"method": "r²SCAN+rVV10", "program": "dft", "energy_above_hull_meV_per_atom": 22, "magnetic_order": "none"}, "notes_on_the_results": {"notes": ["Every transition is moved up by 0.52 eV, which makes the least direct gap 3.22 eV, as in HSE06. The band gap in HSE06 is 2.96 eV, and without phonons nothing is absorbed between the two.", "The transition across r²SCAN+rVV10's least direct gap, at M, is allowed: its Kane energy 2|p|²/m is 1.39 eV, as a mean over polarisations (0.67 across c and 2.8 along c). Another strong transition lies only 0.04 eV higher, and isn't counted.", "The polarisations' onsets lie close together: their spread, from where one reaches 1 per μm to where all do, is 0.02 eV.", "Up to 10 eV, the mean ε₂, smoothed by 0.1 eV, has peaks of 6.8 at 6.7 eV and 7.0 at 7.5 eV.", "Sunlight (AM1.5G) offers 2.1 mA/cm² above the band gap of 2.96 eV, of which a film 500 nm thick on a mirror, with no reflection at its front, absorbs 1.0 by direct transitions. With only the radiative loss of a perfect absorber with that gap, a film's efficiency would be 2.4%.", "Spin–orbit coupling, which is left out, narrows the least direct gap by 0.23 eV, and may move the onsets by as much."]}, "run_times": {"this_property": ["HSE06 single point with band energies (6 atoms, 50 k-points, bands at 3 k-points): 33 s on 16 vCPUs (Intel Xeon).", "r²SCAN+rVV10 single point with independent-particle optics, 2 runs (6 atoms, 72 k-points): 33 s (1 k-point for the optics, 31 empty bands) and 7.4 min (53 empty bands, k·p interpolation between the k-points) on 4 vCPUs (Intel Xeon).", "Together these used 41 vCPU-minutes."]}}